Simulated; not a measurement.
{"formula": "Sc2TaFe", "space_group": "P4mm", "property": "magnetocrystalline anisotropy and orbital moments", "method": {"name": "r²SCAN with spin–orbit coupling, in the projected form, by second variation, summed by tetrahedra", "program": "dft", "known_error": "On 20 ferromagnetic metals in our tests, given their measured structures and orders, it had the measured easy direction for 16 and the anisotropy constant within a factor of two for 10, but another order can reverse its sign. r²SCAN has no unique form for spins that can tilt. On 60 random magnets with small cells, in the DFT code but with smearing, older PAW data and coarser k-meshes, the spin–orbit part in its multicollinear form, which we trust less, differed from the projected form's by a median of 21%, and had the other sign for 6. In the projected form, second variation came within 10% of self-consistent runs for 56 of the 58 of those that had both."}, "notes": ["The anisotropy field is 2K/M, the magnetic hardness is √(K/μ₀M²), and the bound on the energy product is for a coercivity as large as that field.", "With so heavy an element, second variation can be a third off a self-consistent result.", "The anisotropy is for 0 K, and includes the dipolar energy. We haven't tested the orbital moments against measurements.", "An element's sites are numbered as they come in the structure.", "The remaining notes are on the crystal's structure and ground state.", "r²SCAN puts the magnetic metals Cr, Fe and Co too low in energy beside many of their compounds, so one that has been made can seem unstable, most of all where that element is among its competing phases.", "r²SCAN can give a metal moments that are too large, or that the real one lacks, and can choose the wrong order."], "structure": {"cell": {"a": 3.126, "c": 7.895}, "sites": [["Sc", "1a", 0, 0, 0], ["Sc", "1b", 0.5, 0.5, 0.3536], ["Ta", "1a", 0, 0, 0.6127], ["Fe", "1b", 0.5, 0.5, 0.7826]], "relaxed_in": "r²SCAN", "starting_structure": "a calculated one from the Alexandria database"}, "values": {"anisotropy_constant_MJ_per_m3": 4.77, "anisotropy_energy_meV_per_magnetic_atom": 2.3, "easy_axis": "c", "direction_is_clear_of_the_k_point_error": true, "anisotropy_field_T": 53, "magnetic_hardness_parameter": 10.84, "bound_on_the_energy_product_kJ_per_m3": 10, "spin_magnetisation_T": 0.23, "orbital_moments_μB": {"spins along c": {"Sc1": -0.011, "Sc2": -0.032, "Ta": -0.05, "Fe": 0.021}, "spins along a": {"Sc1": 0.001, "Sc2": -0.019, "Ta": -0.016, "Fe": 0.039}}}, "ground_state": {"method": "r²SCAN", "program": "dft", "energy_above_hull_meV_per_atom": 127, "magnetic_order": "ferromagnetic"}, "notes_on_the_results": {"notes": ["Spin–orbit coupling is added to the collinear state by second variation. In r²SCAN the spin moments within atomic spheres are Sc1 −0.19, Sc2 0.21, Ta −0.20, Fe 1.78 μB.", "The easy axis is c. Spins at right angles to it, along a, cost 2.30 meV per magnetic atom more, so K = 4.77 MJ/m³, to within about 0.27 from the k-points and how they are summed.", "In meV per magnetic atom, the energy along a less that along c is made of +2.09 from spin–orbit coupling in second variation with smearing, +0.22 from removing the smearing and −0.01 from the dipolar fields between the atoms (without a sample's shape). Half the change in each element's spin–orbit energy is Sc −0.04, Ta +1.58, Fe +0.10. That splits what two elements cause together equally between them, and would add up to the first part if second order were exact.", "Orbital moments are means over a site's atoms, projected on orthogonalised (Löwdin) atomic orbitals, in second variation, and positive where parallel to the atom's spin.", "The dipolar part is summed over the spin density of the run without spin–orbit coupling. It leaves out each atom's field on itself, taking an atom to be all the points that lie nearest to it.", "In its projected form, r²SCAN sees the spin density only along the direction that is being tested, so a tilt of the spins away from that direction has no exchange field.", "The finest k-mesh has 3,888 points. The directions' energies are summed on it by tetrahedra, which have no smearing but converge more slowly with the k-mesh. The density, the spin and orbital moments and the elements' shares have a Gaussian smearing of 0.1 eV. The PAW data and the cutoff, of 561 eV, are the defaults of the DFT code."]}, "run_times": {"this_property": ["r²SCAN single point (4 atoms, 486 k-points, spin-polarised): 18 s on 4 vCPUs (Intel Xeon).", "NumPy and SciPy, dipolar sum over the spin density: 1 s on 4 vCPUs (Intel Xeon).", "r²SCAN single point with force-theorem magnetic anisotropy, continued from the converged state (4 atoms, 486 k-points, 3,888-point k-mesh for the non-self-consistent bands, spin-polarised): 2.1 min on 4 vCPUs (Intel Xeon).", "Together these used 9.7 vCPU-minutes."]}}